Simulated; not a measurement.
{"formula": "CaMn2O4", "space_group": "Pbcm", "property": "lattice thermal conductivity", "of": {"temperature_K": 600}, "method": {"name": "the phonons' Boltzmann equation with three-phonon, four-phonon and isotope scattering but none by spins, and wave-like tunnelling between branches, on forces from r²SCAN+U", "program": "The DFT code, phono3py 4.13 and FourPhonon 1.3, with our own scripts for the force constants", "known_error": "In our test of r²SCAN near 300 K on 7 crystals with such strongly damped phonons, it was typically a factor of 1.4 from the measured value, and mostly too low. None of those was a metal or a magnet, or held hydrogen."}, "notes": ["The conductivity is a mean over directions, for the perfect lattice as it is at 0 K, whether or not that survives to this temperature.", "The force constants were fitted to the forces in 26 randomly displaced supercells, with Born charges found by perturbation theory with PBEsol+U, on the crystal as relaxed in that, with a U of 3.9 eV on Mn.", "The forces are those of the antiferromagnetic state that was calculated, at 0 K. Heat that the spins carry is left out, and so is their scattering of phonons. That scattering would lower the lattice's part, above all where the spins are disordered. In our test at 300 K, MnF₂, MnO and MnTe, and NiO and Fe₂O₃ with a U, came out at 0.7 to 1.4 times their measured conductivities, but Cr₂O₃ at 3.4 times.", "The strongest bonds set the cubic forces' share, which says little of a loosely held atom.", "The carriers' medians are weighted by the heat that each mode carries, and that of the free path needn't be the product of the other two. These medians follow whichever modes still carry the heat, so more scattering can raise them.", "Branches are counted from the lowest at each wavevector.", "The phonons' mesh has 325 wavevectors, and a listed mode's share of the heat is that of all its equivalent wavevectors together. The modes nearest Γ also stand for the longer waves that the mesh misses, so their shares, and those of the lowest frequencies, depend on the mesh. The four-phonon rates are sampled at random, so the lifetime and share of a mode that is scattered mostly that way can be far off.", "Tunnelling between branches is in the conductivity, and is left out of the shares of the heat and of the medians.", "An element's sites are numbered in the order in which the structure lists them.", "The heat capacity and the diffusivity too are the vibrations' alone.", "Wavevectors q are in the reciprocal axes of the conventional cell.", "The remaining notes are on the crystal's structure and ground state.", "In our tests on oxides, the gap in r²SCAN with a U missed measured ones by 0.5 eV on average, and was about as often too wide as too narrow.", "r²SCAN+U can choose the wrong magnetic order, or give one to a crystal that really has none."], "caution": "Some of these results are doubtful; see the notes after them.", "values": {"conductivity_W_per_m_K": 3.2, "conductivity_by_axis_W_per_m_K": {"a": 2.6, "b": 2.9, "c": 4.1}, "isotopically_pure_conductivity_W_per_m_K": 3.2, "conductivity_in_100_nm_grains_W_per_m_K": 2.8, "conductivity_by_axis_within_one_100_nm_grain_W_per_m_K": {"a": 2.3, "b": 2.5, "c": 3.5}, "frequency_below_which_heat_is_carried_in_100_nm_grains_cm-1": {"50%": 112, "90%": 515}, "percent_of_heat_by_the_lowest_three_branches_in_100_nm_grains": 44, "lattice_thermal_diffusivity_mm2_per_s": 0.91, "isochoric_heat_capacity_MJ_per_m3_K": 3.53, "heat_carriers": {"median_free_path_nm": 7.7, "median_speed_km_per_s": 3.5, "median_lifetime_ps": 2.0, "percent_of_heat_capacity_that_carries_half_the_heat": 0.82}, "frequency_below_which_heat_is_carried_cm-1": {"50%": 84, "90%": 490}, "percent_of_heat_by_frequency_cm-1": {"0 to 100": 55, "100 to 200": 18, "200 to 300": 9, "300 to 400": 5, "400 to 500": 5, "500 to 600": 5, "over 600": 4}, "percent_of_heat_by_branch": {"1": 15, "2": 21, "3": 17, "4": 2, "5": 1, "6": 1, "7 to 84": 43}, "modes_that_carry_the_most_heat": [{"branch": 3, "at": "q = (0, 0, 1/5)", "equivalent_wavevectors": 2, "frequency_cm-1": 56, "speed_km_per_s": 8.0, "lifetime_ps": 14, "percent_of_heat": 5.1}, {"branch": 1, "at": "q = (1/13, 1/5, 0)", "equivalent_wavevectors": 4, "frequency_cm-1": 41, "speed_km_per_s": 3.9, "lifetime_ps": 18, "percent_of_heat": 3.1}, {"branch": 2, "at": "q = (0, 0, 1/5)", "equivalent_wavevectors": 2, "frequency_cm-1": 31, "speed_km_per_s": 4.5, "lifetime_ps": 24, "percent_of_heat": 2.8}, {"branch": 3, "at": "q = (0, 1/5, 1/5)", "equivalent_wavevectors": 4, "frequency_cm-1": 73, "speed_km_per_s": 7.2, "lifetime_ps": 5.2, "percent_of_heat": 2.8}, {"branch": 2, "at": "q = (0, 1/5, 0)", "equivalent_wavevectors": 2, "frequency_cm-1": 31, "speed_km_per_s": 4.5, "lifetime_ps": 24, "percent_of_heat": 2.8}, {"branch": 2, "at": "q = (0, 1/5, 1/5)", "equivalent_wavevectors": 4, "frequency_cm-1": 40, "speed_km_per_s": 4.0, "lifetime_ps": 14, "percent_of_heat": 2.3}, {"branch": 1, "at": "q = (1/13, 1/5, 1/5)", "equivalent_wavevectors": 8, "frequency_cm-1": 49, "speed_km_per_s": 3.8, "lifetime_ps": 8.2, "percent_of_heat": 2.3}, {"branch": 3, "at": "q = (0, 1/5, 0)", "equivalent_wavevectors": 2, "frequency_cm-1": 46, "speed_km_per_s": 6.6, "lifetime_ps": 8.3, "percent_of_heat": 2.0}], "heat_capacity_weighted_anharmonic_linewidth_percent_of_frequency": 4.4, "cubic_forces_at_classical_thermal_displacements_percent_of_harmonic": 21, "four_phonon_percent_of_heat_carrying_phonons_scattering": 19, "tunnelling_percent_of_conductivity": 24}, "structure": {"cell": {"a": 3.162, "b": 9.994, "c": 9.696}, "sites": [["Ca", "4d", 0.1815, 0.1478, 0.25], ["Mn", "8e", 0.2984, 0.6126, 0.5684], ["O", "4c", 0.093, 0.25, 0], ["O", "4d", 0.3099, 0.8152, 0.25], ["O", "8e", 0.3015, 0.5275, 0.1079]], "relaxed_in": "r²SCAN+U (U = 1.7 eV on Mn)", "starting_structure": "a measured one from the Crystallography Open Database"}, "ground_state": {"method": "r²SCAN+U", "program": "dft", "energy_above_hull_meV_per_atom": 0, "magnetic_order": "antiferromagnetic"}, "notes_on_the_results": {"notes": ["The conductivity would be 21% higher without four-phonon scattering, and unchanged in the relaxation-time approximation.", "Our own correction for the longest sound waves, which phono3py's mesh samples poorly, gives 10% of the conductivity.", "The grains' walls are taken to scatter every phonon. The conductivity in grains includes 0.78 W/(m K) of tunnelling, which was calculated again with the walls' scattering added to the modes' widths. The values by axis within one grain include tunnelling.", "Tunnelling isn't calculated again for the mean values without four-phonon scattering and with one isotope of each element, but is held at 0.78 W/(m K).", "By the fitted force constants, the lowest optical mode at Γ is 95 cm⁻¹, moving the atoms mostly along a, with 87% of its kinetic energy on Mn and 13% on O; and the lowest mode of the waves that double the cell, at q = (0, 1/2, 0), is 61 cm⁻¹, moving the atoms mostly along a, with 56% of its kinetic energy on Mn, 27% on O (13% on O3) and 17% on Ca. A mode can be low because its atoms are heavy, so these shares needn't show which atom is held most loosely.", "At 600 K its phonons are strongly damped. Heat then also shifts their frequencies, which is left out, and can change the value by a third or more.", "A separate calculation of its harmonic spectrum, by frozen waves, found no imaginary mode at its own wavevectors."]}, "run_times": {"this_property": ["Drawing of randomly displaced supercells: 4 s on 4 vCPUs (AMD EPYC).", "r²SCAN+U single point, 30 runs (spin-polarised): from 54 s (168 atoms, 2 k-points) to 6.0 min (280 atoms, 4 k-points) on 16 vCPUs, summing to 80 min.", "PBEsol+U single point, 2 runs (56 atoms, 16 k-points, spin-polarised): 33 to 76 s each on 4 vCPUs.", "PBEsol+U single point (56 atoms, 72 k-points, spin-polarised): 31 s on 16 vCPUs (AMD EPYC).", "PBEsol+U search for the lowest filling of the orbitals (56 atoms, 8 k-points, spin-polarised, light settings): 45 s on 4 vCPUs (AMD EPYC).", "PBEsol+U relaxation (56 atoms, 16 k-points, spin-polarised, 5 steps): 30 s on 16 vCPUs (AMD EPYC).", "PBEsol+U single point with band energies, 2 runs (56 atoms, 72 k-points, spin-polarised): 32 s (bands at 4 k-points) and 71 s (bands at 54 k-points) on 16 vCPUs (AMD EPYC).", "PBEsol+U DFPT permittivity and Born charges with their ground state (56 atoms, 24 k-points, further k-points of its own for the field's response, spin-polarised): 2.1 min on 16 vCPUs (AMD EPYC).", "phono3py and FourPhonon, phonon Boltzmann transport with three-phonon scattering and randomly sampled four-phonon processes, after a fit of force constants to given forces (28 atoms, 325 three-phonon q-points): 7.4 min on 16 vCPUs (AMD EPYC).", "Together these used 25 vCPU-hours."]}}